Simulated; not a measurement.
{"formula": "Pd5PbSi", "space_group": "P4/mmm", "property": "orbital make-up of the electronic states", "method": {"name": "r²SCAN, with Löwdin's projections of the states", "program": "our DFT code", "known_error": "In our tests on 61 crystals, our DFT code and VASP agreed within 0.05 eV on a centre and 1 point on a share nine times in ten, but another choice of orbitals often changes a share by 10 to 60% of itself, and typically moves a centre by 0.1 eV, or by 0.3 for an early metal's d and 0.7 for a metal's p."}, "notes": ["Our DFT code projects the states on free atoms' orbitals, made orthogonal by Löwdin's method, and our own script averages over energy, so counts and shares are approximate.", "A shell's centre is the mean energy of the middle 80% of its filled states, over all its element's atoms, and its marks are the means around their 10% and 90% points. Its count includes its share of the bonds, so a formally empty shell has one too.", "Energies are from the Fermi level, and states are counted down to −12 eV, or −17 for Pb 6s, Pb 6p and Si 3p. A shell may have gaps between its marks, so its centre is a mean and needn't be a level. Weight in a distant band can pull a mark far out, and the centre too.", "Densities of states are of both spins, and are converged to about 5%, except beside narrow peaks and in dips. Those at the Fermi level are averaged over about 0.1 eV, so beside a steep edge they take in its tail.", "The rest of the states lies in shells that aren't named, such as most elements' outer s, or in no orbital, as between the atoms. Most metals' empty p shells aren't projected on, so their neighbours' counts and shares take in part of that weight.", "These states are calculated without spin–orbit coupling, which would split Pb 6p."], "structure": {"cell": {"a": 3.996, "c": 7.082}, "sites": [["Pd", "1a", 0, 0, 0], ["Pd", "4i", 0, 0.5, 0.3017], ["Pb", "1c", 0.5, 0.5, 0], ["Si", "1b", 0, 0, 0.5]], "relaxed_in": "r²SCAN", "starting_structure": "a calculated one, made by putting other elements into a structure from the Materials Project or the Crystallography Open Database and relaxing it with the learned potential PET-OMat"}, "values": {"filled_shells": {"Pd 4d": {"electrons_per_atom": 9.3, "centre_eV": -3.1, "lower_mark_eV": -5.1, "upper_mark_eV": -1.5}, "Pb 6s": {"electrons_per_atom": 1.6, "centre_eV": -8.96, "lower_mark_eV": -10.5, "upper_mark_eV": -1.6}, "Pb 6p": {"electrons_per_atom": 2.4, "centre_eV": -3.97, "lower_mark_eV": -5.8, "upper_mark_eV": -1.0}, "Si 3p": {"electrons_per_atom": 2.7, "centre_eV": -4.21, "lower_mark_eV": -6.0, "upper_mark_eV": -0.8}}, "states_at_the_fermi_level_per_eV_per_atom": 0.15, "mean_states_per_eV_per_atom_in_ranges_from_the_fermi_level": {"−1.5 to 0 eV": 0.6, "−0.3 to 0 eV": 0.14, "0 to 0.3 eV": 0.17, "0 to 1.5 eV": 0.34}, "shares_at_the_fermi_level_percent": {"Pd 4d": 40, "Pb 6p": 23, "Si 3p": 17, "Pb 6s": 4, "the rest": 16}, "states_at_the_fermi_level_per_eV_per_atom_of_its_element": {"Pd 4d": 0.082, "Pb 6s": 0.043, "Pb 6p": 0.23, "Si 3p": 0.17}}, "ground_state": {"method": "r²SCAN", "program": "our DFT code", "energy_above_hull_meV_per_atom": 0, "magnetic_order": "none"}, "notes_on_the_results": {"notes": ["Within 1.5 eV of the Fermi level the density of states, per eV and atom and averaged over about 0.1 eV, is highest (1.21) at the lower end of that range. Within 1.5 eV of the Fermi level it is lowest (0.14) at −0.10 eV."]}, "run_times": {"this_property": ["Our DFT code, r²SCAN single point with density of states (7 atoms, 405 k-points, 2,890-point k-mesh for the density of states): 53 s on 4 vCPUs (Intel Xeon)."]}}